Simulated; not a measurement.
{"guest": "S", "face": "C49-TiSi₂(021)", "about": "S on the face and between the atoms under it. That bears on whether it gathers at the face of a growing film of TiSi2, or is buried in it. The face was cut from the crystal with a = 3.54, b = 13.59, c = 3.57 Å, with Si outermost. By rev-vdW-DF2's static energies this ending would take up more Si even at the film's Si-poor limit, so the real face would probably be partly covered.", "coverage": "1 S atom in the cell, or 1.2 on each nm²", "method": "Plane-wave PAW DFT in VASP 6.6.1, with its usual datasets at 450 eV. rev-vdW-DF2 made the structures, from the proposals of the learned potential PET-MAD. RPBE, BEEF-vdW and r²SCAN+rVV10 are single points on those, with all lengths scaled to each one's own lattice. The face is an ideal one, in a small cell with no other defect, and energies are electronic unless they say otherwise. The slab is Ti24Si48, 11.8 Å thick with its lowest 24 atoms held, in a cell of 0.81 nm² by 25.3 Å. Its k-mesh is 2×2 shifted for structures and 4×4 shifted for energies, which are extrapolated from a Gaussian smearing of 0.2 eV, and have a dipole correction. The slab's runs have no spin, and each state was tested for a magnet from one start in rev-vdW-DF2. Against rev-vdW-DF2's, lengths are +0.8% in RPBE, -0.1% in BEEF-vdW, -0.4% in r²SCAN+rVV10. A depth is measured from the surface that a ball of radius 4 Å traces as it rolls over the film's nuclei. An atom is on the face where that is negative, shallow down to 2.37 Å, and deep from there to 4.73 Å.", "search": "PET-MAD relaxed 224 starts of the atom, on the face and under it, and found 18 minima that leave the other atoms on their sites. DFT relaxed the lowest few of each zone, and also started in up to three shallow holes where PET-MAD has no minimum. A zone's state is the lowest that ended there. Any structure in which whole planes of the film had slid was set aside, even if lower, since these values are for the unfaulted film. PET-MAD then tried 0 bands between near minima, and 0 pushes of the atom. A top is the highest saddle that DFT converged on the lowest route that was found between two states, and was followed down on both sides. A route may begin at any site on the face whose depth is less than −0.8 Å, since moves along the face are taken to be easier. A lower state or route may exist, and a hop this near the face needn't have the bulk's barrier. Last, as a test, each buried state with a film atom over 0.6 Å off its clean site was shaken at random, by about 0.08 Å an atom, and relaxed again. One such shake can miss an unstable state.", "known_errors": ["Our check against measurements, mostly quoted ones, had only lone atoms in pure metals, with no halogen and only two on a lattice site. It added the interstitials' zero-point energies. For the deepest H's energy against the enthalpy of solution in the bulk, in 14 cases (H), rev-vdW-DF2 was off by a mean 0.11 eV (24% of their mean size), and by 21% in the changes between them, which met our mark. The first figure is 42% in RPBE, 52% in BEEF-vdW and 23% in r²SCAN+rVV10. For the face's state against the deepest, beside the enthalpy of segregation, in 15 cases (C, S, Si and H), rev-vdW-DF2 was off by a mean 0.29 eV (23% of their mean size), and by 56% in the changes between them, which missed our mark. The first figure is 25% in RPBE, 25% in BEEF-vdW and 30% in r²SCAN+rVV10. Those on a lattice site were off by 0.70 eV (50%) and 0.75 eV (79%), against measurements that we had marked beforehand as weak.", "For the barriers against measured ones, most of which are of diffusion in the bulk and were set beside the inner hop's, in 15 cases (C, H, N and O), rev-vdW-DF2 was off by a mean 0.24 eV (18% of their mean size), and by 34% in the changes between them, which missed our mark. The first figure is 17% in RPBE, 19% in BEEF-vdW and 19% in r²SCAN+rVV10.", "In random samples, the differences between a case's states and tops moved by a mean 0.01 eV (1% of their mean size) and at most 0.10 eV, in 174 cases, with two more k-points each way in rev-vdW-DF2. Lone atoms' formation energies then moved by a mean 0.01 eV (1% of their mean size) and at most 0.14 eV, in 171 cases. The Bader charges' grid wasn't tested.", "Our DFT code, a second code with its own datasets, differed on the energies between states and tops by a mean 0.02 eV (1% of their mean size) and at most 0.14 eV, in 122 cases, and in r²SCAN+rVV10 by a mean 0.02 eV (1% of their mean size) and at most 0.15 eV, in 122 cases. It didn't repeat the formation energies.", "On lattice sites, a larger slab moved those differences in rev-vdW-DF2 by a mean 0.11 eV (13% of their mean size) and at most 0.53 eV, in 18 cases, and the formation energies by a mean 0.09 eV (5% of their mean size) and at most 0.59 eV, in 20 cases.", "Between the atoms, a larger slab moved those differences in rev-vdW-DF2 by a mean 0.08 eV (4% of their mean size) and at most 0.37 eV, in 9 cases, and the formation energies by a mean 0.05 eV (4% of their mean size) and at most 0.20 eV, in 9 cases.", "With three times the starts, on the same potential, 1 of 119 states and 1 of 15 tops were new or over 0.05 eV lower."], "states": {"on the face": {"formation_energy_eV": {"from": "H2S less H2, in the gas", "rev-vdW-DF2": -2.0, "RPBE": -1.48, "BEEF-vdW": -1.79, "r²SCAN+rVV10": -1.93, "range": "0.52 eV, 29% of their mean size", "signs": "agree"}, "in_rev-vdW-DF2": {"depth_Å": -1.82, "height_over_the_clean_face's_outermost_atoms_Å": 0.86, "nearest_neighbours_Å": {"Si": [2.14], "Ti": [2.52, 2.52]}, "bader_charge_e": -1.09, "largest_move_of_a_film_atom_Å": 0.41, "strain_energy_of_the_film_without_its_guests_on_the_structures_mesh_eV": 0.36, "wavenumbers_cm-1": "182 205 360", "it_and_its_neighbours_Å": "S 0.00 0.00 0.86; Si 1.64 -1.13 0.09; Ti 0.89 1.46 -1.00; Ti -1.05 -1.35 -1.00"}}, "shallow": {"formation_energy_eV": {"from": "H2S less H2, in the gas", "rev-vdW-DF2": 2.5, "RPBE": 3.12, "BEEF-vdW": 2.99, "r²SCAN+rVV10": 2.92, "range": "0.62 eV, 22% of their mean size", "signs": "agree"}, "energy_over_that_on_the_face_eV": {"rev-vdW-DF2": 4.5, "RPBE": 4.59, "BEEF-vdW": 4.78, "r²SCAN+rVV10": 4.85, "range": "0.35 eV, 7% of their mean size", "signs": "agree"}, "in_rev-vdW-DF2": {"depth_Å": 1.93, "height_over_the_clean_face's_outermost_atoms_Å": -2.66, "nearest_neighbours_Å": {"Si": [2.23, 2.42, 2.7], "Ti": [2.31, 2.32, 2.66]}, "bader_charge_e": -1.28, "largest_move_of_a_film_atom_Å": 1.23, "strain_energy_of_the_film_without_its_guests_on_the_structures_mesh_eV": 3.86, "wavenumbers_cm-1": "170 288 407", "it_and_its_neighbours_Å": "S 0.00 0.00 -2.66; Si 1.06 1.96 -2.72; Ti 0.56 -1.06 -4.63; Ti -1.14 0.06 -0.64; Si -1.58 -1.78 -3.08; Ti -2.08 0.92 -4.05; Si 1.16 -1.33 -0.62"}}, "deep": {"formation_energy_eV": {"from": "H2S less H2, in the gas", "rev-vdW-DF2": 4.32, "RPBE": 4.95, "BEEF-vdW": 4.84, "r²SCAN+rVV10": 4.96, "range": "0.64 eV, 13% of their mean size", "signs": "agree"}, "energy_over_that_on_the_face_eV": {"rev-vdW-DF2": 6.32, "RPBE": 6.42, "BEEF-vdW": 6.63, "r²SCAN+rVV10": 6.89, "range": "0.57 eV, 9% of their mean size", "signs": "agree"}, "in_rev-vdW-DF2": {"depth_Å": 4.62, "height_over_the_clean_face's_outermost_atoms_Å": -5.37, "nearest_neighbours_Å": {"Si": [2.08], "Ti": [2.25, 2.27, 2.37]}, "bader_charge_e": -1.4, "largest_move_of_a_film_atom_Å": 1.04, "strain_energy_of_the_film_without_its_guests_on_the_structures_mesh_eV": 4.06, "wavenumbers_cm-1": "262 417 439", "it_and_its_neighbours_Å": "S 0.00 0.00 -5.37; Si 1.14 1.74 -5.40; Ti -1.66 0.11 -3.86; Ti 0.05 -0.95 -7.43; Ti 1.34 -1.69 -4.38"}}}, "barriers": {"rates": "By transition-state theory for one atom, at kT/h over the highest in free energy of the top and the two states, with no tunnelling or count of equivalent paths. Only that atom vibrates, harmonically and as in rev-vdW-DF2, with modes under 50 cm⁻¹ raised to that. At a top it has the two modes across its own motion.", "°C": [200, 300, 400], "from the face to the shallow state": "Unknown, which doesn't show that it's high. The search with the potential found no route.", "from the shallow state to the deep state": {"route": "PET-MAD had no route, so DFT searched from the straight line between the two states.", "inward": {"barrier_eV": {"rev-vdW-DF2": 2.84, "RPBE": 2.76, "BEEF-vdW": 2.84, "r²SCAN+rVV10": 3.14, "range": "0.38 eV, 13% of their mean size"}, "rev-vdW-DF2_zero_point_change_to_the_top_eV": 0.0, "rev-vdW-DF2_prefactor_at_300_°C_per_s": "4.0e+12", "log10_rate_constant_per_s": {"rev-vdW-DF2": [-17.7, -12.4, -8.7], "RPBE": [-16.7, -11.6, -8.0], "BEEF-vdW": [-17.7, -12.4, -8.7], "r²SCAN+rVV10": [-20.8, -15.0, -10.9], "range": [4.1, 3.4, 2.9]}}, "outward": {"barrier_eV": {"rev-vdW-DF2": 1.02, "RPBE": 0.93, "BEEF-vdW": 0.99, "r²SCAN+rVV10": 1.1, "range": "0.17 eV, 17% of their mean size"}, "rev-vdW-DF2_zero_point_change_to_the_top_eV": -0.02, "rev-vdW-DF2_prefactor_at_300_°C_per_s": "7.2e+12", "log10_rate_constant_per_s": {"rev-vdW-DF2": [2.2, 4.1, 5.4], "RPBE": [3.2, 4.9, 6.1], "BEEF-vdW": [2.4, 4.3, 5.6], "r²SCAN+rVV10": [1.3, 3.4, 4.8], "range": [1.9, 1.5, 1.3]}}, "top_in_rev-vdW-DF2": {"depth_Å": 3.42, "height_over_the_clean_face's_outermost_atoms_Å": -4.26, "nearest_neighbours_Å": {"Ti": [2.11, 2.11], "Si": [2.28, 2.29, 2.54, 2.55]}, "bader_charge_e": -1.35, "largest_move_of_a_film_atom_Å": 0.72, "strain_energy_of_the_film_without_its_guests_on_the_structures_mesh_eV": 3.54, "wavenumbers_cm-1": "237 587", "it_and_its_neighbours_Å": "S 0.00 0.00 -4.26; Ti 1.74 -1.18 -4.40; Ti -1.73 1.21 -4.19; Si -1.44 -1.29 -5.47; Si 0.72 1.82 -5.46; Si -0.21 -1.94 -2.64; Si 1.75 0.91 -2.64"}, "minima_on_its_two_sides_in_rev-vdW-DF2": {"outer": {"is": "shallow", "depth_Å": 2.3, "eV_against_the_top_on_the_structures_mesh": -2.4}, "inner": {"is": "deep", "depth_Å": 4.48, "eV_against_the_top_on_the_structures_mesh": -0.85}}}}, "doubts": ["Some of these results are doubtful; see the notes after them."], "notes_on_the_results": {"doubts": ["The shallow state has one of the film's atoms 1.2 Å off its site, so its energy includes that rearrangement.", "The shallow state isn't the lowest that was found. A structure with one of the film's atoms moved by over 1.5 Å lies 2.64 eV lower, in rev-vdW-DF2 on the structures' mesh, and such structures weren't sought for themselves.", "The deep state isn't the lowest that was found. A structure with one of the film's atoms moved by over 1.5 Å lies 3.66 eV lower, in rev-vdW-DF2 on the structures' mesh, and such structures weren't sought for themselves."]}, "run_times": ["rev-vdW-DF2 single points on a crystal at several volumes in VASP (6 atoms): 1,139 s on 16 vCPUs (AMD EPYC).", "RPBE single points on a crystal at several volumes in VASP (6 atoms): 303 s on 16 vCPUs (Intel Xeon).", "BEEF-vdW single points on a crystal at several volumes in VASP (6 atoms): 1,017 s on 16 vCPUs (AMD EPYC).", "r²SCAN+rVV10 single points on a crystal at several volumes in VASP (6 atoms): 1,072 s on 16 vCPUs (AMD EPYC).", "a search with the learned potential PET-MAD, 7 runs (72 to 73 atoms): 24 to 5,720 s each on 16 vCPUs (AMD EPYC, Intel Xeon).", "rev-vdW-DF2 relaxation of a slab in VASP, with the learned potential PET-MAD choosing the steps, 19 runs (72 to 73 atoms): 347 to 2,645 s each on 16 vCPUs (AMD EPYC, Intel Xeon).", "rev-vdW-DF2 single point on a slab in VASP, with Bader's charges by critic2, 9 runs (72 to 73 atoms): 682 to 2,141 s each on 16 vCPUs (AMD EPYC, Intel Xeon).", "RPBE, BEEF-vdW and r²SCAN+rVV10 single points on a slab in VASP, 8 runs (72 to 73 atoms): 4,111 to 6,878 s each on 16 vCPUs (AMD EPYC, Intel Xeon).", "rev-vdW-DF2 test for spin in VASP (72 atoms): 1,034 s on 16 vCPUs (Intel Xeon).", "rev-vdW-DF2 test for spin, force constants of a guest, and single point without it in VASP, 7 runs (73 atoms): 1,451 to 5,550 s each on 16 vCPUs (AMD EPYC, Intel Xeon).", "rev-vdW-DF2 search for a saddle in VASP, with the learned potential PET-MAD choosing the steps, 7 runs (73 atoms): 951 to 2,002 s each on 16 vCPUs (AMD EPYC, Intel Xeon).", "rev-vdW-DF2 band between two minima in VASP, with the learned potential PET-MAD choosing the steps, 2 runs (73 atoms): 2,149 to 10,252 s each on 32 vCPUs (Intel Xeon).", "rev-vdW-DF2 relaxations from a saddle's two sides in VASP, with the learned potential PET-MAD choosing the steps (73 atoms): 3,544 s on 16 vCPUs (AMD EPYC).", "rev-vdW-DF2 relaxation of a molecule, and its single points in four functionals, in VASP, 2 runs (2 to 3 atoms): 132 to 206 s each on 16 vCPUs (AMD EPYC)."]}